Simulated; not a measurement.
{"formula": "BaVO3Cl", "space_group": "Pnma", "property": "relaxed structure and formation energy", "method": {"name": "r²SCAN", "program": "dft", "known_error": "On oxides and halides in our tests, it missed measured formation enthalpies by 0.07 eV per atom and volumes by 1% on average. Its competing phases and elements may have used any of our builds. Put on one zero, their energies agreed within 0.13 meV per atom in nine of ten, but about one magnetic run in fifty ended in another state."}, "notes": ["A learned potential took the relaxation's first steps, and DFT finished it. No distortion of lower symmetry was looked for, except any that an order of spins or orbitals brings, so the crystal may be unstable against one.", "The hull is built from a list of measured and predicted phases of these elements, in the same method. Most of those were relaxed by a learned potential and then loosely by DFT, which in a few left the potential's cell as it was.", "In our tests the cohesive energies of 22 transition metals missed by 0.4 eV per atom on average, and a compound carries its elements' errors in proportion.", "A label such as O1 counts that element's sites, in the structure's order.", "The formation energy is relative to bcc Ba, bcc V, O₂ molecules and Cl₂ molecules.", "Our list of phases has no other structure of this formula, so none was compared.", "In our tests on thirteen oxides of pentavalent V, the gap in r²SCAN was from 13% narrower than the measured one to 30% wider, and more often wider."], "structure": {"cell": {"a": 10.516, "b": 5.271, "c": 7.387}, "sites": [["Ba", "4c", 0.1958, 0.25, 0.0972], ["V", "4c", 0.0428, 0.25, 0.5485], ["O", "4c", 0.143, 0.25, 0.7142], ["O", "8d", 0.0932, 0.5073, 0.4058], ["Cl", "4c", 0.3956, 0.25, 0.4251]], "relaxed_in": "r²SCAN", "before_relaxation": {"source": "a calculated one from the Materials Project", "space_group": "Pnma", "cell": {"a": 10.653, "b": 5.349, "c": 7.544}, "sites": [["Ba", "4c", 0.1931, 0.25, 0.0981], ["V", "4c", 0.0393, 0.25, 0.552], ["O", "4c", 0.1407, 0.25, 0.7177], ["O", "8d", 0.0935, 0.5064, 0.406], ["Cl", "4c", 0.394, 0.25, 0.4265]]}}, "values": {"formation_energy_eV_per_atom": -2.886, "energy_above_hull_meV_per_atom": 0, "cohesive_energy_eV_per_atom": 5.64, "band_gap_eV": 2.52, "gap_is_direct": false, "least_direct_gap_eV": 2.56, "density_g_per_cm3": 4.41, "volume_Å3_per_atom": 17.06, "magnetic_order": "none", "dimensions_of_bonding": 3, "is_polar": false, "nearest_neighbours_Å": {"V–O": 1.61, "Ba–O": 2.86, "Ba–Cl": 3.08}, "neighbours": {"Ba": "7 O at 2.86 to 3.25 Å and 4 Cl (2 at 3.08, 1 at 3.16 and 1 at 3.21 Å)", "V": "5 O (1 at 1.61, 2 at 1.80 and 2 at 1.95 Å) [VO₅ square pyramid]", "O1": "1 V at 1.61 Å and 3 Ba (1 at 2.88 and 2 at 3.25 Å)", "O2": "2 V at 1.80 and 1.95 Å (100° apart) and 2 Ba at 2.86 and 2.93 Å", "Cl": "4 Ba (2 at 3.08, 1 at 3.16 and 1 at 3.21 Å)"}, "shortest_distances_of_other_pairs_Å": {"V–V": 2.88, "Ba–V": 3.7}, "lowest_mixture_of_other_formulas": [{"formula": "BaV2O6", "space_group": "C222", "share_of_atoms": 0.75, "formation_energy_eV_per_atom": -2.843, "structure_is_from": "the Materials Project"}, {"formula": "BaCl2", "space_group": "Fm-3m", "share_of_atoms": 0.25, "formation_energy_eV_per_atom": -2.951, "structure_is_from": "the Materials Project"}], "energy_above_that_mixture_meV_per_atom": -16}, "notes_on_the_results": {"notes": ["Through its 7 O and 4 Cl, Ba shares faces with 4 Ba, edges with 4 Ba and 4 V, and corners with 2 Ba and 3 V. Through its 5 O, V shares edges with 4 Ba and 2 V, and corners with 3 Ba.", "The BaCl₂ in the mixture lies 4 meV per atom below its usual form, which is in space group Pnma (COD 1528836).", "The relaxed crystal is itself among the listed phases, one from the Materials Project, and the Materials Project or the COD lists a sample in its space group.", "No moments survive from a start with parallel spins.", "The band gap is indirect, from the zone-boundary point k = (0, 0, 0.5) to Γ. The least direct gap lies at Γ. Here k is in the reciprocal axes of the conventional cell."]}, "run_times": {"relaxation_and_ground_state": ["r²SCAN single point, 2 runs (24 atoms): 10 s (45 k-points, spin-polarised) and 11 s (96 k-points) on 16 vCPUs (AMD EPYC).", "r²SCAN relaxation (24 atoms, 45 k-points, 7 steps): 14 s on 16 vCPUs (AMD EPYC).", "r²SCAN single point with band energies, 2 runs (24 atoms, 45 k-points): 7 s (bands at 27 k-points) and 13 s (bands at 52 k-points) on 16 vCPUs (AMD EPYC).", "r²SCAN single point with band energies (24 atoms, 45 k-points, bands at 7 k-points): 18 s on 4 vCPUs (AMD EPYC).", "Together these used 16 vCPU-minutes."]}}